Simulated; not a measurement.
{"formula": "Sc2Co3Al9", "space_group": "Cmcm", "property": "plasma frequency and Fermi velocity", "method": {"name": "r²SCAN", "program": "The DFT code and BoltzTraP2 26.3.1", "known_error": "In our tests on 28 metals, its plasma frequencies missed the measured ones by 13% in the median and were mostly too high, most of all in the magnets Fe and FeSn, at 1.7 and 2.6 times the measured."}, "notes": ["BoltzTraP2 interpolated the bands from 620 irreducible k-points. The sums over the Fermi surface are at 300 K, without spin–orbit coupling. The plasma frequency is Drude's, unscreened. All electrons are taken to have one mean free path λ, which isn't calculated. Correlations that make electrons heavier are left out."], "structure": {"cell": {"a": 12.474, "b": 7.299, "c": 9.001}, "sites": [["Sc", "8g", 0.1598, 0.1668, 0.25], ["Co", "4a", 0, 0, 0], ["Co", "8e", 0.3284, 0, 0], ["Al", "4c", 0, 0.8812, 0.25], ["Al", "8f", 0, 0.3295, 0.0443], ["Al", "8g", 0.1106, 0.5492, 0.25], ["Al", "16h", 0.1703, 0.165, 0.5735]], "relaxed_in": "r²SCAN", "starting_structure": "a calculated one from the Materials Project"}, "values": {"plasma_frequency_eV": 2.92, "rms_fermi_velocity_1e5_m_per_s": 3.4, "resistivity_times_mean_free_path_1e-16_ohm_m2": 21.0, "lowest_plasma_frequency_eV": 2.24, "highest_plasma_frequency_eV": 3.25, "resistivity_times_mean_free_path_along_best_axis_1e-16_ohm_m2": 16.9, "resistivity_times_mean_free_path_along_worst_axis_1e-16_ohm_m2": 33.5}, "ground_state": {"method": "r²SCAN", "program": "dft", "energy_above_hull_meV_per_atom": 0, "magnetic_order": "none"}, "notes_on_the_results": {"notes": ["The plasma frequency is 3.25 eV along a, 3.17 along b and 2.24 along c, with a root mean square of 2.92. On their own k-mesh, these sums have 0.41 states per eV and atom at the Fermi level.", "The resistivity times λ is 16.9 × 10⁻¹⁶ Ω m² along a, 18.5 along b and 33.5 along c, with a harmonic mean of 21.0."]}, "run_times": {"this_property": ["r²SCAN single point with band energies, 7 runs (28 atoms, 128 k-points): from 19 s (bands at 40 k-points) to 70 s (bands at 620 k-points) on 16 vCPUs (AMD EPYC), summing to 5.2 min.", "BoltzTraP2, band interpolation and Boltzmann transport, 4 runs (28 atoms, 8 bands): from 3 s (40 irreducible k-points) to 4 s (620 irreducible k-points) on 4 vCPUs (AMD EPYC), summing to 13 s.", "Together these used 83 vCPU-minutes."]}}